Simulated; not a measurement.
{"formula": "Sr2BiRuO6", "space_group": "P2_1/c", "property": "effective masses", "method": {"name": "r²SCAN without spin–orbit coupling or phonons, as the bare bands' conductivity masses, averaged over each edge's carriers at 300 K", "program": "The DFT code and BoltzTraP2 26.3.1", "known_error": "We have no test on magnets, whose masses depend strongly on the functional."}, "notes": ["A carrier's mass is the harmonic mean over directions.", "The distance to the next band is the least at one k-point, among the states within 0.1 eV of the edge.", "Spin–orbit coupling on its heavy atoms can change the masses markedly.", "The moments are held in their order, which a real crystal may have lost at 300 K. Another order, even of nearly the same energy, can halve or double a heavy mass.", "Coordinates of k are in the reciprocal axes of the conventional cell.", "The remaining notes are on the crystal's structure and ground state.", "With spin–orbit coupling a gap in r²SCAN is usually too narrow, so it needn't be nearer the real one than the gap without.", "The magnetic orders were compared without spin–orbit coupling, which is strong on Ru, and can change which is lowest.", "r²SCAN can choose the wrong magnetic order, or give one to a crystal that really has none."], "caution": "Some of these results are doubtful; see the notes after them.", "structure": {"cell": {"a": 5.797, "b": 5.945, "c": 10.06, "beta": 124.72}, "sites": [["Sr", "4e", 0.2617, 0.0471, 0.7498], ["Bi", "2a", 0, 0, 0], ["Ru", "2d", 0.5, 0, 0.5], ["O", "4e", 0.1831, 0.0313, 0.272], ["O", "4e", 0.2699, 0.6868, 0.0436], ["O", "4e", 0.369, 0.2277, 0.051]], "relaxed_in": "r²SCAN", "starting_structure": "a calculated one from the Alexandria database"}, "values": {"electron_mass_mₑ": 0.67, "electron_masses_by_direction_mₑ": {"along b": 0.6, "at 4° from c": 0.65, "at 4° from the normal to the bc plane": 0.8}, "electron_density_of_states_mass_mₑ": 0.8, "effective_density_of_conduction_states_at_300_K_per_cm3": 1.8e+19, "conduction_bottom_at": "zone-boundary point k = (0.5, 0, 0)", "distance_to_the_next_conduction_band_of_its_spin_eV": 0.18, "hole_mass_mₑ": 0.59, "hole_masses_by_direction_mₑ": {"at 11° from a": 0.32, "along b": 0.96, "at 11° from the normal to the ab plane": 1.2}, "hole_density_of_states_mass_mₑ": 0.71, "effective_density_of_valence_states_at_300_K_per_cm3": 1.5e+19, "valence_top_at": "zone-boundary point k = (0, 0.5, 0.5)", "distance_to_the_next_valence_band_of_its_spin_eV": 0.01}, "ground_state": {"method": "r²SCAN", "program": "dft", "energy_above_hull_meV_per_atom": 23, "magnetic_order": "antiferromagnetic"}, "notes_on_the_results": {"notes": ["The gap of these bands, 0.74 eV, is well under HSE06's, 1.34, so their edges may be other states than the real ones, or have other shapes.", "The remaining notes are on the crystal's structure and ground state.", "Without a U, the gap in r²SCAN of a compound with moments on an open d shell can be several times too narrow."]}, "run_times": {"this_property": ["r²SCAN single point with band energies, 5 runs (20 atoms, 150 k-points, spin-polarised): from 45 s (bands at 101 k-points) to 95 s (bands at 320 k-points) on 16 vCPUs, summing to 5.1 min.", "BoltzTraP2, band interpolation and Boltzmann transport (20 atoms, 10 bands, 594 irreducible k-points): 11 s on 4 vCPUs (AMD EPYC).", "Together these used 83 vCPU-minutes."]}}